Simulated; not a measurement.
{"material": "amorphous W₇₈Ti₂₂", "nominal_atomic_percent": {"Ti": 22.0, "W": 78.0}, "how_its_cells_were_made": "The learned potential PET-MAD-S 1.6 cooled 6 melts of about 100 atoms (starting temperature 2900 to 3200 K) at 23 to 76 K/ps, with its pressure corrected to DFT's, to 45% of their starting temperature, and then to 300 K in a few ps. VASP, in r²SCAN at one k-point, without spin, then relaxed each glass's atoms and volume at 0 K. So fast a quench leaves more disorder than a real glass has, and the composition may really crystallise or unmix.", "cell": "Number 1 of 6. One cell's values scatter about the glass's.", "atoms_in_the_cell": {"Ti": 22, "W": 78}, "structure": {"method": "A learned potential's quench, relaxed in r²SCAN by VASP.", "cubic_cell_side_angstrom": 11.809, "positions_angstrom": {"Ti": [[8.08, 8.8, 1.83], [11.01, 8.73, 5.77], [10.98, 0.38, 0.07], [10.97, 7.57, 2.51], [11.2, 6.19, 4.83], [4.42, 1.66, 2.85], [6.99, 1.46, 2.24], [6.89, 4.31, 7.25], [9.77, 2.32, 1.54], [4.36, 5.05, 6.62], [1.04, 1.38, 5.6], [5.59, 1.43, 7.44], [3.83, 11.0, 1.3], [11.38, 0.7, 3.1], [8.68, 10.42, 10.73], [1.35, 5.64, 2.34], [2.27, 10.36, 8.92], [9.36, 8.05, 9.82], [6.39, 10.59, 3.17], [2.4, 9.07, 6.49], [0.81, 10.46, 4.69], [11.02, 6.01, 9.79]], "W": [[2.58, 8.21, 1.01], [0.99, 10.19, 2.11], [9.1, 6.82, 7.44], [0.4, 11.11, 7.46], [5.1, 4.59, 11.24], [5.34, 2.01, 0.02], [8.67, 5.63, 2.54], [9.51, 3.89, 8.24], [10.96, 4.22, 3.04], [9.1, 6.96, 0.29], [6.34, 5.45, 4.3], [8.86, 11.46, 1.72], [7.85, 3.88, 0.47], [3.57, 2.35, 5.55], [4.22, 7.89, 8.08], [11.47, 5.22, 7.3], [0.8, 0.94, 10.0], [1.6, 2.74, 3.26], [3.79, 0.31, 10.46], [6.38, 11.06, 0.48], [1.62, 10.37, 11.5], [10.8, 5.04, 0.54], [0.54, 3.85, 9.79], [7.59, 11.46, 7.38], [3.83, 4.33, 3.83], [6.17, 2.86, 4.88], [5.81, 0.25, 5.16], [11.4, 10.13, 9.92], [2.84, 2.83, 10.6], [8.18, 5.38, 10.1], [8.1, 9.58, 5.62], [11.45, 2.07, 7.84], [6.49, 11.8, 9.8], [4.58, 3.35, 8.75], [3.98, 7.08, 5.09], [3.21, 11.5, 6.08], [8.9, 4.93, 5.61], [0.21, 7.63, 11.78], [2.12, 1.03, 0.97], [8.44, 0.62, 4.34], [0.6, 3.05, 0.67], [9.67, 0.63, 9.06], [10.03, 10.05, 3.62], [2.54, 0.17, 3.6], [10.33, 11.81, 5.98], [5.39, 9.47, 5.84], [1.88, 6.6, 6.86], [7.23, 2.89, 9.57], [8.47, 3.22, 3.69], [1.89, 3.65, 7.43], [10.89, 3.06, 5.44], [11.76, 8.04, 8.15], [4.33, 9.59, 10.64], [10.06, 2.89, 10.6], [8.47, 2.05, 6.61], [6.21, 7.93, 3.73], [3.59, 9.4, 3.7], [10.58, 9.67, 0.76], [2.01, 7.88, 9.82], [6.98, 8.94, 8.35], [5.21, 8.75, 1.39], [1.61, 4.66, 5.03], [9.65, 9.86, 7.91], [4.42, 7.04, 11.01], [6.53, 6.39, 1.0], [4.08, 6.26, 2.01], [4.77, 10.66, 8.04], [2.56, 1.24, 8.16], [3.27, 3.66, 1.29], [8.79, 7.46, 4.44], [8.15, 1.24, 11.46], [3.08, 5.43, 9.14], [2.01, 5.54, 11.54], [5.98, 6.14, 8.97], [6.79, 8.47, 10.92], [5.89, 3.95, 2.18], [6.58, 7.01, 6.41], [1.56, 7.71, 4.1]]}}, "density": {"method": "The volume that VASP's r²SCAN gave after the learned potential's quench.", "known_error": "Against 31 measured amorphous metals it was 3% high on average, and its root-mean-square error in a change was 9%.", "g_per_cm3": 15.5}, "resistivity": {"method": "Calculated by the Kubo–Greenwood formula, in r²SCAN without spin, by our plane-wave PAW DFT code, at 500 eV on a shifted 3×3×3 mesh. The formula's delta function is broadened to a half-width of 0.1 eV at 1/e of its height. The conductivity is averaged over the axes. The structure is VASP's relaxed one, with no thermal motion, so the temperature enters only by the Fermi function. Spin–orbit coupling, localisation beyond the cell, and a real sample's impurities, voids and surfaces are left out.", "known_error": "It narrowly missed our bar on 93 measured amorphous metals with under 40% of Mn, Fe and Co. It was about 10% low on average, and the root-mean-square error of the logarithm was 26% (32% among films), against 53% for one constant. By a split made afterwards, the 71 that are based on transition metals give 21% against 28%, with 83% of clearly different pairs in the right order, where our bar is 85%. All ten that measure over 300 µΩ cm came out at 0.4 to 0.7 of that. Only one of the 93 held nitrogen, and none was a boride or phosphide of an early transition metal.", "at_300_k_microohm_cm": 141.0, "at_other_broadenings_microohm_cm": {"0.05 eV": 151.0, "0.2 eV": 138.0, "0.4 eV": 132.0}, "notes_on_the_results": {"cautions": ["Among the checked alloys that were calculated at 100 to 200 µΩ cm, one constant did as well as this method (22%), so a small difference from another such alloy may not be real."]}}, "density_of_states": {"method": "Our sums over the same levels, in r²SCAN without spin, by our plane-wave PAW DFT code, each broadened by exp(−x²/s²) with s = 0.15 eV, and counting both spins.", "known_error": "It wasn't checked against measurements. A measured Sommerfeld coefficient is larger than the bare one, by the electrons' coupling to vibrations and spins.", "at_the_fermi_level_per_ev_and_atom": 0.75}, "run_times": ["r²SCAN ground state and Kubo–Greenwood sums in our DFT code (100 atoms): 389 s on 16 vCPUs (AMD EPYC)."]}